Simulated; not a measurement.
{"formula": "YAg2SnS4", "space_group": "P2/m", "property": "Mössbauer parameters", "of": {"nucleus": "119Sn"}, "method": {"name": "r²SCAN", "program": "dft", "known_error": "In our tests its isomer shifts missed 27 measured ones by 0.12 mm/s on average, and its splittings were typically a quarter off, and too large for tin(II)."}, "notes": ["The parameters are for atoms at rest. Velocities are for the γ ray of 23.87 keV. The splitting has the sign of eQVzz, for the excited level's tabulated quadrupole moment Q of −132 mb (Stone, IAEA, INDC(NDS)-0833, 2021).", "The isomer shift is against CaSnO₃ or SnO₂, from the density at the nucleus by a straight line that is fitted to the measured shifts of 27 sites. How well it ranks similar crystals hasn't been tested.", "Spin–orbit coupling is left out, which can move the gradients at and beside Sn. In our tests it moved some heavy elements' by next to nothing, and Bi's in Bi₂Se₃ by over half."], "structure": {"cell": {"a": 6.617, "b": 3.937, "c": 6.882, "beta": 110.5}, "sites": [["Ag", "1a", 0, 0, 0], ["Ag", "1f", 0, 0.5, 0.5], ["Y", "1e", 0.5, 0.5, 0], ["Sn", "1g", 0.5, 0, 0.5], ["S", "2m", 0.2586, 0, 0.7484], ["S", "2n", 0.252, 0.5, 0.2495]], "relaxed_in": "r²SCAN", "starting_structure": "a calculated one from the Alexandria database"}, "values": {"sites": {"Sn": {"isomer_shift_mm_per_s": 2.79, "quadrupole_splitting_mm_per_s": -0.16, "Vzz_1e21_V_per_m2": 1.75, "asymmetry": 0.73, "Vzz_axis": "at 84° to its shortest bond (to S)"}}}, "ground_state": {"method": "r²SCAN", "program": "dft", "energy_above_hull_meV_per_atom": 45, "magnetic_order": "none"}, "notes_on_the_results": {"notes": ["By Löwdin's projections, Sn's valence shell holds 1.61 s and 1.78 p electrons, of which the p orbital along the axis of Vzz holds 0.59 electrons, and the two across it 0.60 each on average. These counts move charge from anions to cations, so they compare only between sites with like neighbours, and to about 0.03 electron. In our tests an imbalance of under 0.2 electron followed the gradient poorly. In a few test crystals an s electron was worth about +3.6 mm/s of shift, and a p electron −0.4."]}, "run_times": {"this_property": ["r²SCAN single point with electric field gradients, 2 runs (8 atoms): 14 s (1,120 k-points) and 25 s (2,420 k-points) on 16 vCPUs (AMD EPYC).", "r²SCAN single point (8 atoms, 560 k-points): 10 s on 16 vCPUs (AMD EPYC).", "Together these used 13 vCPU-minutes."]}}